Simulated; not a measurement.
{"formula": "CdAl2Te4", "space_group": "I-4", "property": "phonon spectrum", "method": {"name": "harmonic phonons by finite displacements in r²SCAN+rVV10", "program": "The DFT code for the forces and phonopy 4.13 for the interpolation, with our own scripts for the force constants and sums", "known_error": "In our tests of r²SCAN on insulators without moments, the highest optical frequency at Γ, without any longitudinal shift, was typically 1.3% from the measured one (91 crystals) and the entropy at 298 K 1.2% (62), with nine in ten within about 6 and 4%, but one soft polar mode was 30% too low."}, "notes": ["The force constants are from frozen waves at 4 distinct wavevectors, on a superlattice that is at least 12 Å across.", "The LO–TO splitting is from Born charges and ε∞ found by perturbation theory with r²SCAN.", "The optical frequencies at Γ are without the shift of the longitudinal modes.", "The sums over the modes are given whether or not the crystal survives to each temperature, and leave out anharmonicity and thermal expansion.", "An instability between the calculated wavevectors could be missed, as could a weak one to a uniform strain.", "The Debye temperature is that of a Debye spectrum with the same mean frequency, and can lie far from the usual one, which rests on the sound waves.", "The dispersion's lines are in the reciprocal axes of the conventional cell, and run from Γ up to the wave that doubles the primitive cell. A point with * is interpolated, which is least sure for the lowest branches, and can make a real mode imaginary. At ζ = 0 the longitudinal modes have their shift for that direction.", "Wavevectors q are in the reciprocal axes of the conventional cell.", "The values leave out spin–orbit coupling.", "The remaining notes are on the crystal's structure and ground state.", "The gap in r²SCAN+rVV10 is typically 20 to 30% too narrow, by our tests.", "With spin–orbit coupling a gap in r²SCAN+rVV10 is usually too narrow, so it needn't be nearer the real one than the gap without."], "values": {"has_imaginary_modes": false, "highest_frequency_cm-1": 344, "optical_frequencies_at_gamma_cm-1": [53, 53, 67, 86, 86, 96, 102, 131, 141, 141, 146, 155, 265, 289, 289, 321, 321, 331], "highest_longitudinal_frequency_at_gamma_cm-1": 338, "frequencies_at_zone_boundary_cm-1": {"q = (1/2, 1/2, 0)": [35, 39, 43, 46, 55, 56, 71, 80, 99, 119, 131, 137, 141, 145, 155, 265, 302, 307, 313, 325, 344], "q = (1/2, 0, 1/2)": [37, 46, 50, 54, 62, 68, 75, 83, 94, 109, 117, 137, 141, 152, 154, 265, 287, 305, 317, 327, 339], "q = (0, 0, 1)": [41, 41, 49, 57, 57, 70, 70, 73, 79, 107, 129, 141, 141, 146, 154, 283, 283, 287, 336, 341, 341]}, "dispersion_cm-1": {"(ζ, 0, 0)": {"ζ = 0": [0, 0, 0, 53, 55, 67, 86, 86, 96, 102, 131, 141, 146, 147, 155, 265, 289, 298, 321, 331, 337], "ζ = 1/4*": [25, 29, 38, 50, 59, 65, 81, 83, 96, 102, 127, 138, 146, 151, 153, 263, 289, 300, 321, 327, 337], "ζ = 1/2*": [38, 45, 49, 52, 63, 69, 76, 82, 93, 107, 120, 134, 142, 152, 155, 265, 288, 305, 316, 327, 339], "ζ = 3/4*": [42, 48, 50, 54, 57, 70, 73, 76, 86, 110, 126, 132, 142, 152, 153, 274, 285, 296, 327, 335, 341], "ζ = 1": [41, 41, 49, 57, 57, 70, 70, 73, 79, 107, 129, 141, 141, 146, 154, 283, 283, 287, 336, 341, 341]}, "(ζ, ζ, 0)": {"ζ = 0": [0, 0, 0, 53, 55, 67, 86, 86, 96, 102, 131, 141, 146, 147, 155, 265, 289, 298, 321, 331, 337], "ζ = 1/8*": [17, 22, 30, 53, 55, 66, 82, 84, 96, 102, 129, 140, 146, 148, 155, 264, 290, 299, 322, 328, 336], "ζ = 1/4*": [31, 41, 47, 51, 53, 63, 74, 80, 96, 105, 128, 137, 145, 151, 154, 263, 292, 302, 321, 326, 335], "ζ = 3/8*": [37, 43, 46, 48, 54, 62, 67, 81, 98, 113, 132, 134, 143, 148, 154, 264, 297, 307, 315, 326, 341], "ζ = 1/2": [35, 39, 43, 46, 55, 56, 71, 80, 99, 119, 131, 137, 141, 145, 155, 265, 302, 307, 313, 325, 344]}, "(0, 0, ζ)": {"ζ = 0": [0, 0, 0, 53, 53, 67, 86, 86, 97, 102, 131, 141, 141, 146, 160, 287, 289, 289, 321, 321, 338], "ζ = 1/4*": [15, 15, 23, 53, 53, 66, 84, 84, 92, 104, 132, 141, 141, 144, 160, 287, 288, 288, 324, 324, 338], "ζ = 1/2*": [29, 29, 42, 54, 54, 63, 79, 79, 86, 107, 134, 140, 141, 141, 159, 285, 285, 287, 332, 332, 337], "ζ = 3/4*": [38, 38, 49, 55, 55, 68, 73, 73, 81, 107, 131, 141, 141, 143, 156, 284, 284, 287, 336, 338, 338], "ζ = 1": [41, 41, 49, 57, 57, 70, 70, 73, 79, 107, 129, 141, 141, 146, 154, 283, 283, 287, 336, 341, 341]}}, "density_of_states": {"bin_width_cm-1": 20, "percent_of_modes": [0, 6, 17, 13, 6, 5, 9, 14, 0, 0, 0, 0, 0, 5, 6, 6, 10, 1]}, "mean_frequency_cm-1": 153, "mean_frequency_by_element_cm-1": {"Cd": 95, "Al": 280, "Te": 103}, "debye_temperature_of_the_mean_frequency_K": 293, "widest_gap_cm-1": 103, "branch_groups": [{"branches": 15, "range_cm-1": [0, 160], "kinetic_energy_percent": {"Te": 75, "Cd": 20}}, {"branches": 6, "range_cm-1": [263, 344], "kinetic_energy_percent": {"Al": 88, "Te": 12}}], "zero_point_energy_meV_per_atom": 28.4, "vibrational_free_energy_meV_per_atom": {"50 K": 27, "100 K": 21, "200 K": -5, "298 K": -41, "600 K": -194, "1000 K": -457}, "vibrational_entropy_J_per_K_mol_atoms": {"50 K": 7.4, "100 K": 17.0, "200 K": 30.6, "298 K": 39.7, "600 K": 56.6, "1000 K": 69.2}, "isochoric_heat_capacity_J_per_K_mol_atoms": {"50 K": 10.7, "100 K": 16.9, "200 K": 21.9, "298 K": 23.4, "600 K": 24.5, "1000 K": 24.8}, "isochoric_specific_heat_at_298_K_J_per_g_K": 0.242, "mean_on_site_force_constant_N_per_m": {"Cd": 77, "Al": 135, "Te": 110}, "rms_displacement_along_one_axis_at_298_K_Å": {"Cd": 0.135, "Al": 0.116, "Te": 0.116}, "rms_displacement_along_one_axis_at_0_K_Å": {"Cd": 0.047, "Al": 0.055, "Te": 0.042}, "rms_displacement_by_axis_at_298_K_Å": {"Cd": {"c": 0.141, "perpendicular to c": 0.132}, "Al": {"c": 0.112, "perpendicular to c": 0.118}, "Te": {"c": 0.115, "perpendicular to c": 0.116}}}, "structure": {"cell": {"a": 6.193, "c": 11.782}, "sites": [["Cd", "2a", 0, 0, 0], ["Al", "2b", 0, 0, 0.5], ["Al", "2c", 0, 0.5, 0.25], ["Te", "8g", 0.2261, 0.2455, 0.6378]], "relaxed_in": "r²SCAN+rVV10", "starting_structure": "a calculated one from the Materials Project"}, "ground_state": {"method": "r²SCAN+rVV10", "program": "dft", "energy_above_hull_meV_per_atom": 0, "magnetic_order": "none"}, "notes_on_the_results": {"notes": ["The zone's boundary is listed only where a wave doubles the cell. The softest mode there has 65% of its kinetic energy on Te and 29% on Cd. Cd moves furthest."]}, "run_times": {"this_property": ["r²SCAN+rVV10 single point, 13 runs (7 atoms, 128 k-points): 14 to 33 s each on 4 vCPUs (AMD EPYC), summing to 5.7 min.", "r²SCAN+rVV10 single point, 38 runs (14 atoms, 64 k-points): 14 to 21 s each on 16 vCPUs, summing to 11 min.", "r²SCAN DFPT permittivity and Born charges with their ground state (7 atoms, 75 k-points, 7×7×7 k-mesh for the density and further k-points of its own for the field's response): 80 s on 4 vCPUs (AMD EPYC 9R45).", "phonopy, phonon spectrum and thermal properties from given force constants (7 atoms): 3 s on 4 vCPUs (AMD EPYC).", "phonopy, phonon density of states from given force constants (7 atoms): 2 s on 4 vCPUs (AMD EPYC).", "phonopy, phonon dispersion from given force constants (7 atoms): 2 s on 4 vCPUs (AMD EPYC).", "Together these used 3.3 vCPU-hours."]}}